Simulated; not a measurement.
{"formula": "C5H6MnN8", "space_group": "Fdd2", "property": "orbital make-up of the electronic states", "method": {"name": "r²SCAN+rVV10, with Löwdin's projections of the states", "program": "our DFT code", "known_error": "In our tests on 61 crystals, our DFT code and VASP agreed within 0.05 eV on a centre and 1 point on a share nine times in ten, but another choice of orbitals often changes a share by 10 to 60% of itself, and typically moves a centre by 0.1 eV, or by 0.3 for an early metal's d and 0.7 for a metal's p."}, "notes": ["Our DFT code projects the states on free atoms' orbitals, made orthogonal by Löwdin's method, and our own script averages over energy, so counts and shares are approximate.", "A shell's centre is the mean energy of the middle 80% of its filled states, over all its element's atoms, and its marks are the means around their 10% and 90% points. Its count includes its share of the bonds, so a formally empty shell has one too.", "What a shell has below the lowest energy that is counted, as in the 2s bands of N, O and F, is left out, so its count can be short.", "Energies are from the valence-band top, and states are counted down to −12 eV. A shell may have gaps between its marks, so its centre is a mean and needn't be a level. Weight in a distant band can pull a mark far out, and the centre too.", "The shares of the highest filled and the lowest empty state are means over any states that are degenerate with them. Those within 0.3 eV can differ, since a flatter band nearby can outweigh that state.", "The rest of the states lies in shells that aren't named, such as most elements' outer s, or in no orbital, as between the atoms. Most metals' empty p shells aren't projected on, so their neighbours' counts and shares take in part of that weight.", "The remaining notes are on the crystal's structure and ground state.", "r²SCAN makes azides too stable beside N₂. So an azide can seem stable though the real one would release energy by giving off N₂.", "Without a U, the gap in r²SCAN+rVV10 of a compound with moments on an open d shell can be several times too narrow.", "r²SCAN+rVV10 can choose the wrong magnetic order, or give one to a crystal that really has none."], "caution": "The crystal's structure or ground state is in some doubt; see the notes after the results.", "structure": {"cell": {"a": 15.709, "b": 29.677, "c": 7.323}, "sites": [["Mn", "16b", 0.0201, 0.0565, -0.0001], ["C", "16b", 0.0555, 0.4343, 0.103], ["C", "16b", 0.061, 0.4321, 0.9127], ["C", "16b", 0.0814, 0.0502, 0.4002], ["C", "16b", 0.0861, 0.0492, 0.5887], ["C", "16b", 0.1056, 0.1726, 0.5748], ["N", "16b", 0.0089, 0.0598, 0.3121], ["N", "16b", 0.0168, 0.0568, 0.6903], ["N", "16b", 0.0206, 0.2298, 0.1733], ["N", "16b", 0.0382, 0.3784, 0.4784], ["N", "16b", 0.0712, 0.357, 0.364], ["N", "16b", 0.0855, 0.4904, 0.4999], ["N", "16b", 0.0911, 0.2348, 0.2106], ["N", "16b", 0.1037, 0.3351, 0.2501], ["H", "16b", 0.0685, 0.1499, 0.6609], ["H", "16b", 0.0688, 0.2037, 0.5615], ["H", "16b", 0.1121, 0.4287, 0.185], ["H", "16b", 0.1044, 0.2922, 0.9082], ["H", "16b", 0.1138, 0.1577, 0.44], ["H", "16b", 0.1129, 0.2928, 0.5689]], "relaxed_in": "r²SCAN+rVV10", "starting_structure": "a measured one from the Crystallography Open Database"}, "values": {"filled_shells": {"Mn 3d": {"electrons_per_atom": 5.2, "centre_eV": -2.14, "lower_mark_eV": -5.1, "upper_mark_eV": -0.3}, "C 2p": {"electrons_per_atom": 2.5, "centre_eV": -6.37, "lower_mark_eV": -9.6, "upper_mark_eV": -2.9}, "N 2p": {"electrons_per_atom": 3.2, "centre_eV": -5.62, "lower_mark_eV": -8.8, "upper_mark_eV": -1.6}, "H 1s": {"electrons_per_atom": 0.6, "centre_eV": -6.63, "lower_mark_eV": -9.3, "upper_mark_eV": -4.6}}, "shares_within_0.3_eV_of_the_valence_band_top_percent": {"Mn 3d": 48, "N 2p": 42, "C 2p": 2, "H 1s": 1, "the rest": 7}, "shares_within_0.3_eV_of_the_conduction_band_bottom_percent": {"N 2p": 54, "C 2p": 38, "Mn 3d": 3, "H 1s": 1, "the rest": 4}, "shares_of_the_highest_filled_state_percent": {"N 2p": 54, "Mn 3d": 41, "C 2p": 1, "the rest": 4}, "shares_of_the_lowest_empty_state_percent": {"N 2p": 53, "C 2p": 36, "Mn 3d": 7, "H 1s": 1, "the rest": 4}}, "ground_state": {"method": "r²SCAN+rVV10", "program": "our DFT code", "energy_above_hull_meV_per_atom": 303, "magnetic_order": "antiferromagnetic"}, "notes_on_the_results": {"notes": ["The remaining notes are on the crystal's structure and ground state.", "Its volume ends 5% smaller than in the measured structure from which it began."]}, "run_times": {"this_property": ["Our DFT code, r²SCAN+rVV10 single point with density of states (80 atoms, 5×5×5 k-mesh, 9×9×9 k-mesh for the density of states, spin-polarised): 41 min on 16 vCPUs (AMD EPYC)."]}}